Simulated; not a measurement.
{"formula": "Ag3Au7Al2", "space_group": "P-1", "property": "plasma frequency and Fermi velocity", "method": {"name": "r²SCAN", "program": "The DFT code and BoltzTraP2 26.3.1", "known_error": "In our tests on 28 metals, its plasma frequencies missed the measured ones by 13% in the median and were mostly too high, most of all in the magnets Fe and FeSn, at 1.7 and 2.6 times the measured."}, "notes": ["BoltzTraP2 interpolated the bands from 10984 irreducible k-points. The sums over the Fermi surface are at 300 K, without spin–orbit coupling. The plasma frequency is Drude's, unscreened. All electrons are taken to have one mean free path λ, which isn't calculated. Correlations that make electrons heavier are left out."], "structure": {"cell": {"a": 4.925, "b": 5.15, "c": 9.352, "alpha": 83.97, "beta": 83.22, "gamma": 68.74}, "sites": [["Ag", "1a", 0, 0, 0], ["Ag", "2i", 0.047, 0.0464, 0.6704], ["Au", "1e", 0.5, 0.5, 0], ["Au", "2i", 0.0426, 0.5224, 0.8203], ["Au", "2i", 0.5024, 0.2384, 0.5441], ["Au", "2i", 0.4688, 0.9831, 0.1628], ["Al", "2i", 0.4398, 0.4329, 0.2824]], "relaxed_in": "r²SCAN", "starting_structure": "a calculated one from the Alexandria database"}, "values": {"plasma_frequency_eV": 5.63, "rms_fermi_velocity_1e5_m_per_s": 8.98, "resistivity_times_mean_free_path_1e-16_ohm_m2": 14.6, "lowest_plasma_frequency_eV": 5.17, "highest_plasma_frequency_eV": 6.1, "resistivity_times_mean_free_path_along_best_axis_1e-16_ohm_m2": 12.6, "resistivity_times_mean_free_path_along_worst_axis_1e-16_ohm_m2": 17.1}, "ground_state": {"method": "r²SCAN", "program": "dft", "energy_above_hull_meV_per_atom": 59, "magnetic_order": "none"}, "notes_on_the_results": {"notes": ["The plasma frequency is 6.10 eV at 25° from [111], 5.60 at 23° from [1−11] and 5.17 at 24° from [10−1], with a root mean square of 5.63. On their own k-mesh, these sums have 0.27 states per eV and atom at the Fermi level.", "The resistivity times λ is 12.6 × 10⁻¹⁶ Ω m² at 20° from [111], 15.0 at 28° from [1−11] and 17.1 at 21° from [10−1], with a harmonic mean of 14.6."]}, "run_times": {"this_property": ["r²SCAN single point with band energies, 27 runs (12 atoms, 224 k-points): from 31 s (bands at 508 k-points) to 2.2 min (bands at 320 k-points) on 16 vCPUs (Intel Xeon), summing to 28 min.", "BoltzTraP2, band interpolation and Boltzmann transport, 3 runs (12 atoms, 6 bands): from 7 s (181 irreducible k-points) to 12 s (1,331 irreducible k-points) on 4 vCPUs (AMD EPYC), summing to 26 s.", "BoltzTraP2, band interpolation and Boltzmann transport, 2 runs (12 atoms, 6 bands): 1.8 min (3,890 irreducible k-points) and 6.6 min (10,984 irreducible k-points) on 32 vCPUs (AMD EPYC).", "Together these used 12 vCPU-hours."]}}